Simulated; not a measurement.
{"formula": "TlSbS2", "space_group": "P-1", "property": "relaxed structure and ground state", "method": {"name": "optB88-vdW", "program": "VASP 6.6.1", "in_general": "The crystal is relaxed with density functional theory in VASP, a plane-wave PAW code, using optB88-vdW, a nonlocal van der Waals functional, with spin. DFT starts from a learned potential's guess (PET-MAD or PET-OMat) where that lies near the starting structure, and from the starting structure too where the guess goes far. A few collinear magnetic orders are tried wherever a moment survives, and the relaxation keeps the starting symmetry unless such an order lowers it. All this is at 0 K, for perfectly ordered crystals, without zero-point energy, spin–orbit coupling or a Hubbard U. VASP gives the energies, forces and stresses, and our own optimiser moves the atoms and the cell, with the stress corrected for the finite cutoff.", "caveats": ["Spin–orbit coupling, which is left out, may narrow this gap. In our tests on 202 insulators with thallium, pooled over methods from PBE and r²SCAN to hybrids and G₀W₀, it took 0.15 eV off the gap in the median, and up to 1.0."]}, "structure": {"cell": {"a": 6.181, "b": 6.576, "c": 11.914, "alpha": 103.63, "beta": 96.91, "gamma": 106.13}, "sites": [["Tl", "2i", 0.0724, 0.3022, 0.1709], ["Tl", "2i", 0.39, 0.7177, 0.576], ["Sb", "2i", 0.1173, 0.2182, 0.665], ["Sb", "2i", 0.4421, 0.7864, 0.085], ["S", "2i", 0.0832, 0.1796, 0.4052], ["S", "2i", 0.1549, 0.2312, 0.8894], ["S", "2i", 0.4778, 0.8091, 0.8593], ["S", "2i", 0.4758, 0.7823, 0.3222]], "relaxed_in": "optB88-vdW", "starting_structure": "a measured one from the Crystallography Open Database", "before_relaxation": {"space_group": "P-1", "cell": {"a": 6.123, "b": 6.293, "c": 11.838, "alpha": 101.34, "beta": 98.39, "gamma": 103.21}, "sites": [["Tl", "2i", 0.0616, 0.3084, 0.1619], ["Tl", "2i", 0.3944, 0.7154, 0.582], ["Sb", "2i", 0.0961, 0.2163, 0.6583], ["Sb", "2i", 0.4641, 0.7844, 0.093], ["S", "2i", 0.088, 0.18, 0.4044], ["S", "2i", 0.132, 0.221, 0.8806], ["S", "2i", 0.485, 0.811, 0.8603], ["S", "2i", 0.499, 0.778, 0.3231]]}}, "values": {"volume_Å3_per_atom": 27.69, "density_g_per_cm3": 5.85, "formation_energy_eV_per_atom": -0.402, "band_gap_eV": 1.21, "least_direct_gap_eV": 1.23, "magnetic_order": "none"}, "measured": ["Measured at an unlisted temperature: a = 6.123 Å, b = 6.293 Å, c = 11.838 Å, α = 101.34°, β = 98.39° and γ = 103.21° (Rey et al., Acta Crystallographica C, 1983; COD 9007704). The relaxed volume is 3.9% larger. In the measured cell, the relaxed fractional coordinates put every atom within 0.16 Å of its measured place."], "notes_on_the_results": {"notes": ["Relaxed TlSbS₂: space group P-1, 16 atoms in the primitive cell, 27.69 Å³ per atom, 5.85 g/cm³", "Neighbours: Tl1 has 6 S at 3.08 to 3.40 Å [1 more S at 3.89 Å]. Tl2 has 6 S at 3.06 to 3.49 Å, 1 Tl at 3.69 Å and 1 Sb at 3.71 Å [1 more S at 4.02 Å]. Sb1 has 4 S (3 at 2.45 to 2.64 and 1 at 3.02 Å) and 1 Tl at 3.71 Å [SbS₄, with angles of 84 to 177°]. Sb2 has 4 S at 2.47 to 2.82 Å [SbS₄, all to one side, with angles of 85 to 172°]. S1 has 2 Sb at 2.45 and 3.02 Å and 4 Tl at 3.08 to 3.49 Å. S2 has 2 Sb at 2.51 and 2.64 Å (95° apart) and 2 Tl at 3.26 and 3.40 Å. S3 has 2 Sb at 2.47 and 2.76 Å (93° apart) and 3 Tl (1 at 3.11, 1 at 3.23 and 1 at 3.24 Å). S4 has 2 Sb at 2.50 and 2.82 Å and 3 Tl (1 at 3.06, 1 at 3.24 and 1 at 3.36 Å). The shortest Sb–Sb distance is 3.80 Å.", "DFT ends in this structure both from the starting structure and from a learned potential's guess.", "Formation energy: −0.402 eV per atom, from hcp Tl (space group P6_3/mmc), rhombohedral Sb (space group R-3m) and orthorhombic S₈ (space group Fddd).", "Magnetism: no moments survive from a start with parallel spins.", "Band gap (optB88-vdW): 1.21 eV, indirect, from a point near k = (−0.44, 0.08, 0.13) to the zone-boundary point k = (0.5, 0, 0). At their nearest, the two edges' k-points lie 0.16 Å⁻¹ apart. The least direct gap is 1.23 eV, at the zone-boundary point k = (0.5, 0, 0). Spin–orbit coupling, which is left out, may narrow this gap. In our tests on 202 insulators with thallium, pooled over methods from PBE and r²SCAN to hybrids and G₀W₀, it took 0.15 eV off the gap in the median, and up to 1.0. Here k is in the reciprocal axes of the conventional cell."]}, "run_times": {"this_calculation": ["VASP, optB88-vdW single point, 2 runs (16 atoms, 18 k-points, spin-polarised, light settings): 3.0 min each on 32 vCPUs (Intel Xeon).", "The learned potential PET-OMat, finite-difference Hessian to precondition DFT's relaxation, 4 runs (16 atoms): 11 to 14 s each on 4 vCPUs (AMD EPYC), summing to 50 s.", "VASP, optB88-vdW relaxation, 4 runs (16 atoms): from 4.6 min (8 k-points, 5 steps) to 13 min (18 k-points, 10 steps) on 32 vCPUs, summing to 37 min.", "VASP, optB88-vdW single point with band energies (16 atoms, 24 k-points, bands at 183 k-points): 18 min on 32 vCPUs (AMD EPYC).", "Together these used 33 vCPU-hours."]}}